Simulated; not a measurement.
{"formula": "Na3Nd2TbSe6", "space_group": "C2/m", "property": "band gap", "method": {"name": "HSE06, without phonons or spin–orbit coupling", "program": "our DFT code", "known_error": "In our tests on six semiconductors with 4f electrons in the core, HSE06's gap was narrower than the measured one, mostly an edge of absorption, by 0.35 eV on average and by up to 0.6."}, "notes": ["Real 4f levels can lie within the gap, and absorb light below it.", "Coordinates of k are in the reciprocal axes of the conventional cell.", "The remaining notes are on the crystal's structure and ground state.", "Nd and Tb are calculated as trivalent, with their 4f electrons held in the core, so those moments and levels are left out. Their PAW files are pslibrary's, regenerated with an added f projector that was set by agreement with VASP."], "values": {"band_gap_eV": 2.54, "gap_type": "indirect", "valence_top_at": "Γ", "conduction_bottom_at": "zone-boundary point k = (0, 1, 0)", "least_direct_gap_eV": 2.95, "least_direct_gap_at": "zone-boundary point k = (0.5, 0.5, −0.5)"}, "structure": {"cell": {"a": 7.285, "b": 12.619, "c": 7.292, "beta": 109.47}, "sites": [["Na", "2a", 0, 0, 0], ["Na", "4g", 0, 0.3323, 0], ["Nd", "4h", 0, 0.1665, 0.5], ["Tb", "2d", 0, 0.5, 0.5], ["Se", "4i", 0.2533, 0, 0.7378], ["Se", "8j", 0.2425, 0.3369, 0.7383]], "relaxed_in": "r²SCAN+rVV10", "starting_structure": "a calculated one from the Alexandria database"}, "ground_state": {"method": "r²SCAN+rVV10", "program": "our DFT code", "energy_above_hull_meV_per_atom": 2, "band_gap_eV": 2.09, "magnetic_order_without_4f_moments": "none"}, "run_times": {"this_property": ["Our DFT code, HSE06 single point with band energies (12 atoms, 36 k-points, bands at 4 k-points): 2.7 min on 16 vCPUs (Intel Xeon)."]}}